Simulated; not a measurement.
{"material": "amorphous Si₉₁O₉ at 2.335 g/cm³", "family": "covalent amorphous films", "design": {"base": "Si", "second": "O", "second_percent": 9, "third": null, "third_percent": 0, "fourth": null, "fourth_percent": 0, "packing": 99}, "nominal_atomic_percent": {"O": 9.0, "Si": 91.0}, "method": "One cell of this glass, which learned potentials quenched from the melt and DFT then relaxed. One cell's values scatter about the glass's. Springs hindered gas molecules from forming while it was hot, and where there is Si they also hinder any O from bonding to C or H. The density is an input. So fast a quench leaves far more dangling bonds than a real film has, and the composition may really crystallise or unmix. VASP then calculated the cells in r²SCAN+rVV10 at one k-point, without spin. A cell counts as relaxed if no force is over 0.15 eV/Å. A learned potential proposes how the ions follow a strain or a field, and directions in which it slides are pinned. That can leave one cell's modulus a fifth too high. The moduli are Voigt's averages, an upper bound. Neighbours are counted within 0.4 Å of the sum of their covalent radii but not across four-membered rings, and their means are over the atoms other than hydrogen. The mean bond length averages each kind of bond's median, and leaves out bonds to hydrogen. The formation energy is from the elements' crystals and molecules, whose runs had their own cutoff and k-meshes, with no correction. The electrons' responses are plain r²SCAN's. The spectrum is of independent electrons on a finer mesh, with the empty bands raised by HSE06's shift. The index is at 633 nm, from ε∞ in a finite field, with that spectrum's dispersion. A defect's absorption can pull a cell's index below √ε∞.", "check_against_measurements": {"summary": "Against measurements on deposited films, at their measured densities, this method's mean error, and its root-mean-square error in a change, were: Young's modulus 15% high and 31% (9 cases, and 4 with no value); index 31% high and 76% (10 cases, and 7 with no value); dielectric constant κ 4% low and 23% (13 cases, and 1 with no value). Over amorphous materials of all sorts, they were 1% high and 2% for 50 bond lengths, and 1% high and 13% for 53 coordination numbers. The index did no better than predicting no change. No formation energy or thermal conductivity was compared.", "properties": {"Young's modulus": {"bar": "missed, with an error in a change of 31%, against a bar of 22% and 143% for predicting no change", "least_change_taken_as_resolved": "37%"}, "dielectric constant κ": {"bar": "missed, with an error in a change of 23%, against a bar of 15% and 40% for predicting no change", "least_change_taken_as_resolved": "27%"}, "mean bond length": {"bar": "missed, with an error in a change of 2.7% among films, against a bar of 2% and 22% for predicting no change", "least_change_taken_as_resolved": "4%"}, "mean coordination number": {"bar": "missed, with an error in a change of 13% (15% among films), against a bar of 10% and 69% for predicting no change", "least_change_taken_as_resolved": "17%"}}, "failed": {"refractive index": "an error in a change of 76%, against a bar of 3.5% and 18% for predicting no change"}}, "atoms_in_the_cell": {"O": 9, "Si": 91}, "density_g_per_cm3": 2.335, "youngs_modulus_gpa": 104.507, "mean_coordination": 3.78, "mean_bond_length_angstrom": 2.286, "formation_energy_ev_per_atom": -0.119, "pressure_gpa": 0.752, "bulk_modulus_gpa": 70.341, "shear_modulus_gpa": 41.723, "hse06_gap_between_levels_at_gamma_ev": 0.27, "failures": ["It gave no response to a field. Its gap in r²SCAN is under 0.25 eV, which is too narrow for a finite field."], "structure_from_the_learned_potential": {"cubic_cell_side_angstrom": 12.429, "positions_angstrom": {"O": [[1.72, 8.076, 10.221], [10.286, 9.03, 10.215], [10.264, 11.334, 8.898], [0.112, 10.18, 9.577], [4.146, 7.584, 11.33], [2.189, 5.82, 11.309], [3.479, 6.443, 9.073], [1.352, 10.206, 11.759], [10.764, 11.245, 11.46]], "Si": [[7.39, 4.285, 9.805], [8.36, 1.223, 11.7], [8.367, 2.499, 1.254], [7.07, 9.045, 11.172], [12.207, 1.065, 7.241], [8.694, 1.636, 7.871], [5.665, 7.387, 11.985], [10.45, 12.036, 2.16], [4.405, 9.784, 7.369], [6.919, 5.383, 11.843], [5.481, 7.869, 1.857], [5.168, 3.539, 9.474], [10.974, 6.544, 8.105], [5.008, 1.795, 5.711], [1.049, 2.8, 11.274], [3.235, 10.402, 1.69], [3.633, 10.456, 9.452], [1.62, 8.463, 1.653], [6.577, 8.872, 5.051], [4.832, 7.829, 6.141], [5.453, 3.958, 4.948], [11.294, 5.838, 10.513], [8.804, 7.467, 7.963], [2.943, 7.478, 4.872], [2.525, 0.933, 11.215], [9.248, 6.308, 11.657], [4.961, 3.908, 2.615], [8.744, 3.717, 6.738], [7.089, 4.435, 1.539], [10.269, 7.248, 1.118], [5.324, 1.312, 8.976], [7.799, 12.277, 4.86], [2.946, 4.979, 2.026], [4.772, 0.323, 3.923], [10.461, 5.656, 4.195], [7.842, 10.141, 0.615], [10.459, 10.122, 3.624], [8.115, 9.403, 6.733], [6.651, 0.636, 7.093], [1.964, 0.328, 7.181], [4.581, 1.534, 12.227], [11.091, 7.805, 4.668], [0.205, 9.126, 3.479], [2.908, 6.992, 10.475], [0.092, 2.144, 0.786], [8.979, 8.832, 2.262], [8.274, 5.452, 3.37], [6.225, 10.911, 3.895], [11.549, 3.539, 9.996], [7.691, 3.678, 4.704], [3.245, 0.277, 9.103], [1.348, 9.087, 5.528], [9.563, 10.97, 5.695], [10.267, 12.29, 7.554], [10.67, 3.211, 1.655], [12.278, 3.374, 7.767], [2.729, 10.8, 6.111], [6.235, 0.481, 10.972], [2.578, 4.447, 12.144], [12.014, 1.257, 4.955], [3.865, 5.047, 8.267], [8.139, 1.738, 3.536], [1.12, 4.752, 3.476], [9.165, 2.638, 9.99], [2.778, 2.221, 6.12], [4.323, 1.685, 2.098], [2.976, 11.331, 3.871], [9.511, 11.753, 0.031], [7.544, 5.477, 7.779], [12.407, 6.946, 0.319], [0.177, 12.34, 1.427], [1.356, 2.58, 4.28], [6.495, 10.79, 7.847], [2.013, 4.153, 7.18], [8.913, 8.106, 10.193], [10.404, 1.635, 3.363], [5.676, 10.205, 1.718], [10.994, 10.46, 10.048], [4.78, 3.799, 11.729], [7.3, 7.552, 3.292], [10.807, 4.733, 6.507], [3.342, 7.191, 2.578], [1.451, 5.811, 5.57], [1.934, 1.761, 2.192], [11.619, 5.309, 2.166], [0.003, 7.456, 6.532], [1.543, 9.697, 10.236], [5.443, 5.636, 6.67], [1.898, 11.532, 0.148], [5.891, 10.733, 10.164], [0.992, 12.415, 3.608]]}}, "structure_relaxed_by_dft": {"cubic_cell_side_angstrom": 12.429, "positions_angstrom": {"O": [[1.722, 8.061, 10.16], [10.272, 9.059, 10.14], [10.259, 11.39, 8.91], [0.124, 10.214, 9.604], [4.15, 7.552, 11.29], [2.152, 5.818, 11.304], [3.445, 6.393, 9.048], [1.386, 10.114, 11.791], [10.742, 11.236, 11.469]], "Si": [[7.394, 4.302, 9.794], [8.36, 1.267, 11.667], [8.421, 2.556, 1.214], [7.079, 9.059, 11.172], [12.21, 1.043, 7.197], [8.696, 1.66, 7.815], [5.66, 7.39, 11.973], [10.395, 12.103, 2.158], [4.412, 9.766, 7.401], [6.982, 5.43, 11.818], [5.465, 7.872, 1.846], [5.166, 3.54, 9.515], [10.972, 6.513, 8.111], [5.018, 1.814, 5.684], [1.026, 2.756, 11.27], [3.244, 10.425, 1.726], [3.641, 10.454, 9.47], [1.625, 8.497, 1.787], [6.555, 8.884, 5.065], [4.849, 7.804, 6.188], [5.466, 3.974, 4.906], [11.265, 5.825, 10.534], [8.806, 7.451, 7.933], [2.982, 7.41, 4.903], [2.496, 0.887, 11.2], [9.246, 6.348, 11.671], [4.993, 3.873, 2.562], [8.8, 3.726, 6.674], [7.116, 4.468, 1.497], [10.231, 7.497, 1.0], [5.326, 1.331, 8.978], [7.805, 12.302, 4.793], [2.954, 4.935, 2.028], [4.786, 0.348, 3.907], [10.521, 5.872, 4.135], [7.814, 10.202, 0.609], [10.367, 10.189, 3.652], [8.107, 9.41, 6.734], [6.626, 0.68, 7.125], [1.958, 0.272, 7.196], [4.544, 1.515, 12.203], [10.938, 8.01, 4.938], [0.238, 9.42, 3.54], [2.893, 6.965, 10.448], [0.146, 2.175, 0.84], [8.906, 8.91, 2.295], [8.332, 5.498, 3.327], [6.223, 10.912, 3.887], [11.53, 3.52, 9.973], [7.719, 3.715, 4.652], [3.255, 0.275, 9.102], [1.372, 9.0, 5.575], [9.537, 10.998, 5.712], [10.27, 12.316, 7.546], [10.726, 3.245, 1.693], [12.282, 3.347, 7.733], [2.737, 10.756, 6.118], [6.232, 0.502, 10.983], [2.534, 4.437, 12.137], [12.033, 1.059, 4.89], [3.872, 4.999, 8.264], [8.091, 1.765, 3.463], [1.181, 4.649, 3.555], [9.159, 2.65, 9.943], [2.774, 2.13, 6.091], [4.322, 1.644, 2.061], [2.98, 11.378, 3.9], [9.499, 11.803, 0.013], [7.564, 5.451, 7.744], [12.412, 7.02, 0.463], [0.174, 12.333, 1.411], [1.337, 2.447, 4.263], [6.491, 10.82, 7.825], [2.045, 4.052, 7.191], [8.914, 8.12, 10.163], [10.378, 1.683, 3.393], [5.664, 10.225, 1.724], [10.991, 10.489, 10.035], [4.753, 3.805, 11.775], [7.269, 7.55, 3.301], [10.867, 4.749, 6.427], [3.351, 7.154, 2.609], [1.51, 5.729, 5.618], [1.92, 1.583, 2.235], [11.754, 5.318, 2.206], [0.054, 7.361, 6.564], [1.553, 9.682, 10.237], [5.454, 5.606, 6.666], [1.883, 11.485, 0.154], [5.908, 10.755, 10.156], [0.754, 11.856, 3.638]]}}, "run_times": ["melt and quenches on learned NEPs in LAMMPS, and an anneal on PET-MAD-S 1.6, 6 runs (100 atoms): 3,425 to 4,601 s each on 4 vCPUs (AMD EPYC).", "r²SCAN+rVV10 relaxation in VASP, 6 runs (100 atoms): 593 to 1,675 s each on 16 vCPUs (AMD EPYC).", "r²SCAN response to a field in VASP, with no result, 3 runs: 135 to 220 s each on 16 vCPUs (AMD EPYC).", "r²SCAN+rVV10 elastic constants in VASP, 6 runs (100 atoms): 943 to 2,263 s each on 16 vCPUs (AMD EPYC).", "HSE06 levels in VASP, 4 runs (100 atoms): 116 to 180 s each on 16 vCPUs (AMD EPYC, Intel Xeon).", "r²SCAN optical spectrum in VASP, 4 runs (100 atoms): 581 to 1,103 s each on 16 vCPUs (AMD EPYC, Intel Xeon).", "r²SCAN response to a field in VASP (100 atoms): 2,160 s on 16 vCPUs (AMD EPYC).", "r²SCAN+rVV10 force constants in VASP (100 atoms): 754 s on 16 vCPUs (Intel Xeon)."]}